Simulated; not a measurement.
{"series": "A free film of polar orthorhombic (Pmn2₁) HfO2 with (011) faces, 5 layers of cations thick, at its crystal's own lattice, with n × (H2O taken up) on each face of the cell", "what_changes": "the number n", "about": "These values are gathered from the members' own records, and the series may have further members that aren't given here. A pair of members is compared in the methods that have both. The methods disagree on it if two put it in opposite orders, each by more than any stated margin, and it's otherwise too close to tell if one is within that margin. Signs are counted likewise. A percentage is null where the mean size is within the margin. Agreement between methods doesn't show that they're right.", "quantities": [{"quantity": "the film's energy over the compound's usual crystal, against free H2O at 0 K, in meV per cation", "methods_and_checks": ["Single points, in VASP unless another code is named, on r²SCAN+rVV10 structures that the learned potential PET-MAD searched, at 0 K with static nuclei. One-shot HSE06 is HSE06's energy and levels on r²SCAN+rVV10's orbitals, without self-consistency. r²SCAN+rVV10's adsorption energies of water, with no vibrations, against 10 heats measured on oxides' powders: 39% off on average (our mark is 25%), and 10 are too large in size; the changes between them are 59% off (mark 50%), and 26 of 33 go the right way. This missed our marks. r²SCAN+rVV10's adsorption energies of water and ammonia, with no vibrations, against 6 from thermal desorption off single faces of TiO2 and MgO: 24% off on average (our mark is 25%), and 5 are too large in size; the changes between them are 40% off (mark 50%), and 6 of 6 go the right way. This met our marks. r²SCAN+rVV10's surface energies with water, against 7 measured on powders: 62% off on average (our mark is 25%), and 0 are too large in size; the changes between them are 92% off (mark 50%), and 13 of 17 go the right way. This missed our marks. A search with twice the effort, from another seed, found a lower form, by over 0.02 J/m², in 3 of 34 films with an ending or moved ions that keep their phase. The largest gain was 0.09 J/m², or 8% of their mean surface energy. The records give the forms so found, but a film with no such start may have missed as much."], "members": [{"member": "n = 2", "note": "It has left its phase, as it was cut, and its middle fits the monoclinic (P2₁/c) crystal.", "r²SCAN+rVV10": 118.1, "r²SCAN": 82.5, "PBEsol": 68.9, "LDA": 52.5, "one-shot HSE06": 82.5}, {"member": "n = 4", "note": "It has left its phase, as it was cut, and its middle fits the monoclinic (P2₁/c) crystal. Some of its molecules are on no cation, and its levels depend on how those are turned, so they aren't compared.", "r²SCAN+rVV10": -66.8, "r²SCAN": -74.3, "PBEsol": -92.8, "LDA": -179.7, "one-shot HSE06": -40.7}], "agreement": {"margin": 3.0, "all methods": {"on_each_member's_sign": {"agree": 2, "disagree": 0}, "on_each_pair's_order": {"agree": 1, "disagree": 0}}, "r²SCAN against r²SCAN+rVV10": {"on_each_member's_sign": {"agree": 2, "disagree": 0}, "on_each_pair's_order": {"agree": 1, "disagree": 0}, "mean_difference": -21.5, "mean_absolute_difference_as_percent_of_the_mean_size": 23.3, "mean_absolute_difference_in_changes_between_members_as_percent_of_their_mean_size": 15.2}, "PBEsol against r²SCAN+rVV10": {"on_each_member's_sign": {"agree": 2, "disagree": 0}, "on_each_pair's_order": {"agree": 1, "disagree": 0}, "mean_difference": -37.6, "mean_absolute_difference_as_percent_of_the_mean_size": 40.7, "mean_absolute_difference_in_changes_between_members_as_percent_of_their_mean_size": 12.5}, "LDA against r²SCAN+rVV10": {"on_each_member's_sign": {"agree": 2, "disagree": 0}, "on_each_pair's_order": {"agree": 1, "disagree": 0}, "mean_difference": -89.2, "mean_absolute_difference_as_percent_of_the_mean_size": 96.5, "mean_absolute_difference_in_changes_between_members_as_percent_of_their_mean_size": 25.6}, "one-shot HSE06 against r²SCAN+rVV10": {"on_each_member's_sign": {"agree": 2, "disagree": 0}, "on_each_pair's_order": {"agree": 1, "disagree": 0}, "mean_difference": -4.75, "mean_absolute_difference_as_percent_of_the_mean_size": 33.4, "mean_absolute_difference_in_changes_between_members_as_percent_of_their_mean_size": 33.4}}}]}